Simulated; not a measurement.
{"formula": "GdRh", "space_group": "Pm-3m", "property": "sound speeds, the Debye temperature, and rough estimates of the thermal conductivity", "method": {"name": "Christoffel's equation for sound, starting from the crystal as relaxed in vdW-DF2", "program": "VASP 6.6.1", "run_in": "vdW-DF2", "by_quantity": ["Debye temperature, longitudinal speed of sound, transverse speed of sound: vdW-DF2, from the elastic constants"], "in_general": "The elastic constants, from strained cells in the ground state's own method, give the speeds and the Debye temperature. Cahill's model gives the conductivity of a glass, and Slack's formula a rough one for the crystal, with no scattering calculated and the anharmonicity guessed from Poisson's ratio. In our test on 51 measured crystals, with r²SCAN's elastic constants, Slack's was typically off by a factor of 2.6, either way. The ground state's own program gives the stresses. Our own scripts fit the elastic constants to them, and apply the published formulas."}, "structure": {"cell": {"a": 3.559}, "sites": [["Gd", "1a", 0, 0, 0], ["Rh", "1b", 0.5, 0.5, 0.5]], "relaxed_in": "vdW-DF2", "starting_structure": "a measured one from the Crystallography Open Database"}, "values": {"longitudinal_sound_speed_of_a_polycrystal_in_km/s": 3.57, "shear_sound_speed_of_a_polycrystal_in_km/s": 1.6, "Debye_mean_of_the_sound_speeds_in_km/s": 1.81, "highest_sound_speed_in_any_direction_in_km/s": 3.66, "lowest_sound_speed_in_any_direction_in_km/s": 1.51, "acoustic_impedance_of_a_polycrystal_in_MRayl": 34.2, "Debye_temperature_from_the_elastic_constants_in_K": 190, "least_lattice_thermal_conductivity_at_300_K_by_Cahill's_model_in_W/(m_K)": 0.45, "lattice_thermal_conductivity_at_300_K_by_Slack's_formula_in_W/(m_K)": null}, "notes_on_the_results": {"notes": ["Sound, from the elastic constants by VASP's vdW-DF2: in a polycrystal 3.57 km/s lengthwise and 1.60 in shear, from a bulk modulus of 89.3 GPa, a shear modulus of 24.6 GPa and a density of 9.58 g/cm³. Its acoustic impedance is 34.2 MRayl.", "The three waves' speeds in km/s are 3.66, 1.51 and 1.51 along a. Over all directions they range from 1.51 to 3.66.", "Debye temperature: 190 K, from a mean speed of 1.81 km/s, which is over the single crystal's directions and weights the slowest waves most.", "Cahill's model gives 0.45 W/(m K) at 300 K for the conductivity that its lattice would have as a glass, which is roughly the least that it could have.", "In vdW-DF2 it is a metal, whose electrons carry and scatter heat, so Slack's estimate is left out."]}, "run_times": {"this_calculation": ["The learned potential PET-OMat, finite-difference Hessian to precondition DFT's relaxation, 3 runs (2 atoms): 1 s each on 4 vCPUs (AMD EPYC), summing to 3 s.", "VASP, vdW-DF2 relaxation in a fixed cell for the elastic constants, 3 runs (2 atoms, 23×23×23 k-mesh, spin-polarised, 1 step): 2.2 to 24 min each on 16 vCPUs (AMD EPYC), summing to 49 min.", "Together these used 13 vCPU-hours."]}}